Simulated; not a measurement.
{"formula": "Ga7AlO12", "space_group": "P-1", "property": "point defect", "of": {"defect": "interstitial Ga"}, "method": {"name": "HSE06 supercell at one k-point, with the atoms held where r²SCAN left them after a search in PBEsol, and corrected for its size", "program": "VASP 6.6.1, with our DFT code for the band gap and the permittivities, and pydefect 0.10.1 for the correction", "known_error": "This sort of defect wasn't checked systematically, but donors' levels deeper than 0.1 eV were 0.3 eV from measured ones on average, and anion vacancies' 0.5 eV."}, "notes": ["Charges from +3 to +1 were calculated, in a supercell of 120 atoms whose images lie 9.7 Å apart. There, at one mean-value k-point, away from Γ, VASP relaxed eight defect structures with PBEsol, and then, with r²SCAN, the best at each charge that the defect held. A relaxation stops, often at its first step in the second functional, once it is predicted to gain under 4 meV more in the first or 8 meV in the second, and that gain is counted. One that runs out of steps may have up to 50 meV left. The size correction (after Kumagai and Oba) uses a static permittivity of 9.6 to 12.1 by axis.", "Only its likeliest places were calculated, so a lower one may have been missed. Only the nearest neighbours are listed, so longer bonds may be left out.", "The remaining notes are on the crystal's structure and ground state.", "The gap in r²SCAN is typically 20 to 30% too narrow, by our tests."], "caution": "Some of these results are doubtful; see the notes after them.", "structure": {"cell": {"a": 7.48, "b": 7.593, "c": 8.363, "alpha": 72.73, "beta": 75.3, "gamma": 67.4}, "sites": [["Ga", "2i", 0.0273, 0.291, 0.2881], ["Ga", "2i", 0.0935, 0.0899, 0.7048], ["Ga", "2i", 0.1635, 0.6586, 0.0444], ["Ga", "2i", 0.2259, 0.4576, 0.4614], ["Ga", "2i", 0.2768, 0.0415, 0.0368], ["Ga", "2i", 0.3427, 0.8434, 0.4545], ["Ga", "2i", 0.4102, 0.4113, 0.7969], ["Al", "2i", 0.4709, 0.21, 0.2102], ["O", "2i", 0.0376, 0.3103, 0.5267], ["O", "2i", 0.0516, 0.276, 0.0557], ["O", "2i", 0.1235, 0.8831, 0.618], ["O", "2i", 0.1249, 0.8677, 0.1315], ["O", "2i", 0.197, 0.4721, 0.6954], ["O", "2i", 0.2207, 0.4358, 0.2195], ["O", "2i", 0.2924, 0.0622, 0.2753], ["O", "2i", 0.3099, 0.0189, 0.8047], ["O", "2i", 0.3752, 0.6338, 0.3697], ["O", "2i", 0.3802, 0.6229, 0.878], ["O", "2i", 0.4496, 0.2231, 0.4359], ["O", "2i", 0.4619, 0.1936, 0.9779]], "relaxed_in": "r²SCAN", "starting_structure": "an ordered model of a disordered alloy, made by putting other elements into a structure from the Materials Project or the Crystallography Open Database and relaxing it with the learned potential PET-OMat"}, "values": {"host_band_gap_eV": 4.38, "stable_charges": null, "transition_levels": [{"charges": "+3/+1", "above_valence_band_eV": 3.71, "below_conduction_band_eV": 0.67}, {"charges": "+1/0", "above_valence_band_eV": null, "below_conduction_band_eV": null}]}, "ground_state": {"method": "r²SCAN", "program": "our DFT code", "energy_above_hull_meV_per_atom": 2, "magnetic_order": "none"}, "notes_on_the_results": {"notes": ["VASP then ran HSE06 on four of the defect's structures and on the perfect cell, with the atoms held. Those are the states that were stable in r²SCAN or might become so, and the hybrid hasn't tested any other charge. The valence-band top is the perfect cell's highest level, moved by r²SCAN's step from its k-point to the true top, and the gap of 4.4 eV is HSE06's by our DFT code.", "The study in r²SCAN has these doubts. No charge more negative than +1 was calculated. The defect may rearrange again to take more carriers, so which of those are stable isn't known. The hybrid ran only on its structures, so a level beside a charge of 0 isn't settled here either.", "As the Fermi level rises through the gap, the defect's charge seems to go from +3 to +1, then 0. (+3/+1) lies 3.71 eV above the valence-band top and 0.67 eV below the conduction-band bottom. It takes more than one electron at once (negative U), and there the charge +2 lies 0.44 eV higher. (+1/0) is shallow: no supercell had that charge, and a hydrogen-like model with a calculated band mass of 0.28 free-electron masses binds it by roughly 0.035 eV. No negative state was found to be stable in the gap.", "Counting from the valence-band top, the study from r²SCAN's energies, in the same gap, has (+3/+1) at 3.63 eV; (+1/0) shallow, about 0.035 eV from the conduction-band bottom by a hydrogen-like model. Not all of that study's levels are settled.", "At a charge of +3, it has 4 O at 1.73 to 1.91 Å, and one Ga atom has moved 1.5 Å away from it. At a charge of +1, it has 3 O at 1.83 to 2.04 Å.", "No run was made at a charge of 0, so a deeper state there isn't ruled out. No run was made at a negative charge, since the search stops where PBEsol shows no level of the defect's own for more electrons, so such a state isn't ruled out.", "HSE06 often makes so wide a gap too narrow, by a few tenths of an eV or, in the widest, by over 2 eV, so levels may lie further from one edge or both than is given, and one just inside the true gap may be missed."]}, "run_times": {"this_property": ["Our DFT code, r²SCAN single point (40 atoms, 3×3×3 k-mesh): 16 s on 4 vCPUs (AMD EPYC 9R45).", "Our DFT code, HSE06 single point with band energies (40 atoms, 18 k-points, bands at 1 k-point): 4.1 min on 16 vCPUs (AMD EPYC).", "Our DFT code, r²SCAN single point with band energies (40 atoms, 48 k-points, bands at 4 k-points): 19 s on 16 vCPUs (AMD EPYC).", "Our DFT code, r²SCAN DFPT Γ-point phonons, permittivity and Born charges with their ground state (40 atoms, 3×3×3 k-mesh, further k-points of its own for the field's response): 4.3 min on 16 vCPUs (AMD EPYC).", "pydefect, finite-size charge corrections, 18 runs: 1 to 5 s each on 4 vCPUs, summing to 46 s.", "Its runs, timed or not, include those on the perfect crystal, and the semilocal search for the defect's structures."]}}